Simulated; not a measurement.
{"formula": "Ge2SiS4", "space_group": "P2_1/c", "property": "surface energy and band edges", "of": {"face": "(0 1 0)", "termination": "S, with 2 S at 0.72 Å beneath it as cut"}, "method": {"name": "r²SCAN+rVV10 on a slab, with HSE06 for the band edges that are marked so", "program": "dft", "known_error": "In our tests on ten faces, ionisation energies were on average 0.4 eV off in HSE06 and 0.8 in r²SCAN, and up to 1.1 and 1.7 too low (MgO), and seven faces' affinities 0.3 and 0.4 eV off on average, and up to 0.9 and 1.2; the surface energy is untested."}, "notes": ["Layers, chains or molecules can stay where the learned potential left them, with forces under the limit, so the outer atoms' moves are unsure.", "The cut breaks only long contacts, 2.6 Ge–S (3.01 Å) per nm², for the two new faces together.", "The slab is bare and stoichiometric. A learned potential (PET-OMat) chose its cut and starting positions, from which r²SCAN+rVV10 relaxed it, with its middle held. A reconstruction may have been missed.", "The remaining notes are on the crystal's structure and ground state.", "The gap in r²SCAN+rVV10 is typically 20 to 30% too narrow, by our tests."], "values": {"surface_energy_J_per_m2": 0.18, "ionisation_energy_eV": 6.16, "electron_affinity_eV": 3.67, "ionisation_energy_hse06_eV": 6.45, "electron_affinity_hse06_eV": 3.41, "gap_at_face_eV": 2.5, "tensile_surface_stress_averaged_over_directions_N_per_m": 0.1, "outer_atoms_move_out_from_slab_middle_A": {"S": 0.03}}, "structure": {"cell": {"a": 8.015, "b": 8.38, "c": 10.923, "beta": 117.37}, "sites": [["Ge", "4e", 0.0347, 0.1679, 0.2803], ["Ge", "4e", 0.4754, 0.747, 0.9026], ["Si", "4e", 0.1997, 0.7179, 0.5298], ["S", "4e", 0.0659, 0.1902, 0.6043], ["S", "4e", 0.1939, 0.6237, 0.7101], ["S", "4e", 0.2487, 0.5411, 0.4064], ["S", "4e", 0.4319, 0.6296, 0.0857]], "relaxed_in": "r²SCAN+rVV10", "starting_structure": "a guess, made by putting other elements into another crystal's structure, and relaxing or resizing it with learned potentials", "slab": {"atoms": 84, "thickness_A": 25.1, "surface_cell": {"a": 8.01, "b": 10.15, "gamma": 107.2}}}, "ground_state": {"method": "r²SCAN+rVV10", "program": "dft", "energy_above_hull_meV_per_atom": 56, "magnetic_order": "none"}, "run_times": {"this_property": ["The learned potential PET-OMat, first guess at the structure, which DFT may not use (28 atoms): 8 s on 4 vCPUs (AMD EPYC).", "The learned potential PET-OMat, screening and relaxations of candidate slabs, 4 runs: from 1.7 min (at most 128 atoms, 1 face) to 7.2 min (at most 128 atoms, 13 faces) on 16 vCPUs (Intel Xeon), summing to 15 min.", "r²SCAN+rVV10 relaxation in a fixed cell, 6 runs (4 k-points, cell with vacuum): from 28 s (84 atoms, 5 steps) to 62 s (84 atoms, 6 steps) on 16 vCPUs (Intel Xeon), summing to 4.3 min.", "r²SCAN+rVV10 single point, 12 runs: from 6 s (28 atoms, 18 k-points) to 43 s (84 atoms, 6 k-points, cell with vacuum) on 16 vCPUs (Intel Xeon), summing to 4.6 min.", "r²SCAN+rVV10 single point with band energies, 4 runs: from 12 s (28 atoms, 20 k-points, bands at 1 k-point) to 2.1 min (84 atoms, 6 k-points, bands at 14 k-points, cell with vacuum) on 16 vCPUs (Intel Xeon), summing to 5.1 min.", "r²SCAN+rVV10 single point with band energies (28 atoms, 12 k-points, bands at 1 k-point): 18 s on 4 vCPUs (Intel Xeon).", "HSE06 single point with band energies (28 atoms, 20 k-points, bands at 3 k-points): 37 s on 32 vCPUs (AMD EPYC).", "HSE06 single point, 3 runs (56 atoms, 4 k-points, cell with vacuum): 99 s to 3.2 min each on 16 vCPUs (Intel Xeon), summing to 7.8 min.", "Together these used 10 vCPU-hours.", "These runs were for 3 cuts of its faces together."]}}